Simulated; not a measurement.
{"formula": "Sr2YMoO6", "space_group": "P2_1/c", "property": "lattice thermal conductivity", "of": {"temperature_K": 300}, "method": {"name": "the phonons' Boltzmann equation with three-phonon, four-phonon and isotope scattering but none by spins, and wave-like tunnelling between branches, on forces from r²SCAN+U", "program": "The DFT code, phono3py 4.13 and FourPhonon 1.3, with our own scripts for the force constants", "known_error": "Our test against measurement left out runs that failed such a check."}, "notes": ["The crystal is taken as perfectly ordered, and any mixing of its elements on one kind of site, as in a solid solution, would usually lower the conductivity, and greatly if their masses differ widely.", "The forces are those of the ferromagnetic state that was calculated, at 0 K. Heat that the spins carry is left out, and so is their scattering of phonons. That scattering would lower the lattice's part, above all where the spins are disordered. In our test at 300 K, MnF₂, MnO and MnTe, and NiO and Fe₂O₃ with a U, came out at 0.7 to 1.4 times their measured conductivities, but Cr₂O₃ at 3.4 times.", "An element's sites are numbered in the order in which the structure lists them.", "Wavevectors q are in the reciprocal axes of the conventional cell.", "The remaining notes are on the crystal's structure and ground state.", "The gap in r²SCAN+U may be too narrow, but a U on Mo or W can also open a gap in a crystal that is really a metal.", "r²SCAN+U can choose the wrong magnetic order, or give one to a crystal that really has none.", "A U can give moments to a compound with one d electron that really has none, as it does the metal SrVO₃, and VO₂, whose ions really pair."], "caution": "Some of these results are doubtful; see the notes after them.", "values": {"conductivity_W_per_m_K": null}, "structure": {"cell": {"a": 5.769, "b": 5.834, "c": 10.036, "beta": 124.49}, "sites": [["Sr", "4e", 0.2569, 0.0378, 0.7522], ["Y", "2a", 0, 0, 0], ["Mo", "2d", 0.5, 0, 0.5], ["O", "4e", 0.1888, 0.021, 0.2637], ["O", "4e", 0.2647, 0.6875, 0.035], ["O", "4e", 0.3481, 0.219, 0.0414]], "relaxed_in": "r²SCAN+U (U = 2.7 eV on Mo)", "starting_structure": "a calculated one from the Alexandria database"}, "ground_state": {"method": "r²SCAN+U", "program": "dft", "energy_above_hull_meV_per_atom": 0, "magnetic_order": "ferromagnetic"}, "notes_on_the_results": {"notes": ["Those differ slightly, which adds to the error of any difference between the runs, and can by itself fail a check.", "The conductivity isn't settled, since the fitted force constants miss the cubic forces by 33.1%, where the limit is 25%. That is a failure of the fit, which in a magnet or a metal can come of the electrons changing their state as the atoms move.", "The solution itself came to 2.98 W/(m K), as a mean over directions. That and the figures below may be far off, and count as no values. The force constants were fitted to the forces in 68 randomly displaced supercells, with Born charges found by perturbation theory with PBEsol+U, on the crystal as relaxed in that, with a U of 4.38 eV on Mo.", "By direction, the solution came to 2.88 W/(m K) along a, 2.72 along b and 3.12 along c, and its principal values are 2.72, 2.87 and 3.36. The lowest lies along b.", "The heat capacity is 2.46 MJ/(m³ K). In displacements as large as classical thermal motion's, the cubic forces are 17% of the harmonic ones. The strongest bonds set that figure, which says little of a loosely held atom. Over all the modes, most of which carry little heat, the phonons' widths are on average 3.4% of their frequencies. Four-phonon collisions make 5% of the scattering of those that carry the heat.", "Half of the heat is carried by phonons below 62 cm⁻¹, and nine tenths below 179, in a spectrum that reaches 777. Half is carried by free paths of over 21 nm, in modes that hold 0.50% of the heat capacity. Half is carried by phonons that are faster than 2.9 km/s, and half by those that live longer than 7.3 ps. These medians follow whichever modes still carry the heat, so more scattering can raise them.", "By frequency, in steps of 50 cm⁻¹ from zero, the shares of the heat are 40, 34, 10, 7, 3 and 1%, with 5% above 300. By branch, counted from the lowest at each wavevector, the first 6 carry 22, 19, 27, 2, 3 and 1%, and the other 54 together 26%.", "These are the 8 modes with the largest shares of the heat on this mesh of 405 wavevectors, each with its number of equivalent wavevectors, its frequency, speed and lifetime, and their joint share: branch 3 at q = (1/9, 0, 0), ×2, 50 cm⁻¹, 6.1 km/s, 20 ps, 4.4%; branch 3 at q = (1/9, 0, −1/5), ×2, 47 cm⁻¹, 6.2 km/s, 17 ps, 3.7%; branch 3 at q = (0, 1/9, 0), ×2, 38 cm⁻¹, 5.8 km/s, 22 ps, 3.5%; branch 3 at q = (0, 1/9, 1/5), ×4, 66 cm⁻¹, 6.0 km/s, 10.0 ps, 3.3%; branch 3 at q = (1/9, 1/9, −1/5), ×4, 63 cm⁻¹, 6.0 km/s, 9.7 ps, 3.1%; branch 3 at q = (0, 0, 1/5), ×2, 53 cm⁻¹, 6.2 km/s, 13 ps, 2.8%; branch 3 at q = (1/9, 1/9, 0), ×4, 64 cm⁻¹, 5.8 km/s, 8.6 ps, 2.7%; branch 1 at q = (0, 0, 1/5), ×2, 28 cm⁻¹, 3.5 km/s, 33 ps, 2.3%. The modes nearest Γ also stand for the longer waves that the mesh misses, so their shares, and those of the lowest frequencies, depend on the mesh.", "It would be 5% higher without four-phonon scattering, the same with one isotope of each element, and the same by relaxation times, which treat every collision as resisting the flow. Tunnelling between modes gives 17% of it, or 0.51 W/(m K), which is left out of the shares of the heat above. Our own correction for the longest sound waves, which phono3py's mesh samples poorly, gives 14% of the conductivity. In grains of 100 nm, whose walls scatter every phonon, it is 2.32 W/(m K), or 78% as much. That includes 0.51 W/(m K) of tunnelling, which was calculated again with the walls' scattering added to the modes' widths. Of the heat in those grains, tunnelling aside, half is carried below 68 cm⁻¹ and nine tenths below 216, and the lowest three branches carry 58%. With tunnelling, the conductivity within such a grain is 2.24 W/(m K) along a, 2.19 along b and 2.39 along c. Tunnelling isn't calculated again for the mean values without four-phonon scattering and with one isotope of each element, but is held at 0.51 W/(m K).", "By the fitted force constants, the lowest optical mode at Γ is 94 cm⁻¹, moving the atoms mostly along b, with 75% of its kinetic energy on Sr and 16% on Y; and the lowest mode of the waves that double the cell, at q = (1/2, 1/2, 1/2), is 61 cm⁻¹, with 61% of its kinetic energy on Sr, 15% on O (12% on O1), 13% on Mo and 11% on Y. A mode can be low because its atoms are heavy, so these shares needn't show which atom is held most loosely.", "A separate calculation of its harmonic spectrum, by frozen waves, found no imaginary mode at its own wavevectors."]}, "run_times": {"this_property": ["Drawing of randomly displaced supercells: 2 s on 4 vCPUs (AMD EPYC).", "r²SCAN+U single point, 68 runs (spin-polarised): from 46 s (80 atoms, 6 k-points) to 5.8 min (100 atoms, 2×2×2 k-mesh) on 16 vCPUs, summing to 2.8 h.", "r²SCAN+U single point, 5 runs (spin-polarised): from 6.8 min to 17 min (both of those: 100 atoms, 6 k-points) on 16 vCPUs, summing to 65 min.", "r²SCAN+U single point (100 atoms, 6 k-points, spin-polarised): 23 min on 32 vCPUs (Intel Xeon).", "r²SCAN+U single point, with its SCF unconverged (100 atoms, 6 k-points, spin-polarised): 19 min on 16 vCPUs (Intel Xeon).", "PBEsol+U single point, 4 runs (20 atoms, spin-polarised): from 8 s (24 k-points, light settings) to 55 s (36 k-points) on 4 vCPUs (Intel Xeon), summing to 93 s.", "PBEsol+U single point, 2 runs (20 atoms, spin-polarised): 27 s (150 k-points) and 33 s (192 k-points) on 16 vCPUs (Intel Xeon).", "PBEsol+U search for the lowest filling of the orbitals, 2 runs (20 atoms, 8 k-points, spin-polarised, light settings): 7 s to 6.0 min each on 4 vCPUs (Intel Xeon).", "PBEsol+U relaxation (20 atoms, 72 k-points, spin-polarised, 7 steps): 14 s on 16 vCPUs (AMD EPYC).", "PBEsol+U single point with band energies, 3 runs (20 atoms, 150 k-points, spin-polarised): from 22 s (bands at 10 k-points) to 43 s (bands at 162 k-points) on 16 vCPUs (Intel Xeon), summing to 88 s.", "PBEsol+U DFPT permittivity and Born charges with their ground state (20 atoms, 90 k-points, further k-points of its own for the field's response, spin-polarised): 5.3 min on 16 vCPUs (Intel Xeon).", "phono3py and FourPhonon, phonon Boltzmann transport with three-phonon scattering and randomly sampled four-phonon processes, after a fit of force constants to given forces (20 atoms, 405 three-phonon q-points): 6.8 min on 16 vCPUs (AMD EPYC).", "Together these used 84 vCPU-hours."]}}